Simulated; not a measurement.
{"formula": "Sc4MgAg3", "space_group": "Pmmm", "property": "Bader charges", "method": {"name": "r²SCAN, with Bader's analysis of the density", "program": "our DFT code", "known_error": "In our tests on over 100 crystals, our DFT code's and VASP's mean charges of an element differed by 0.01 e in the median, and by about 0.3 e at most, in perchlorates, where our DFT code's match a calculation with all the electrons."}, "notes": ["Sites are numbered by element in the order of the structure's list, and are given only where an element's atoms differ by 0.05 e or more.", "A Bader charge is not an oxidation state: in a salt it's usually smaller, and in an alloy it also counts how the atoms share the space.", "Our own script averages the atoms' charges, and gives any maximum of the density on a bond between two like atoms of a non-metal or metalloid to those atoms.", "Electrons between the atoms, as in an electride, count as an atom's unless the density has a maximum there."], "caution": "Some of these results are doubtful; see the notes after them.", "structure": {"cell": {"a": 3.464, "b": 4.877, "c": 9.74}, "sites": [["Sc", "1a", 0, 0, 0], ["Sc", "1c", 0, 0, 0.5], ["Sc", "2r", 0, 0.5, 0.26], ["Mg", "1f", 0.5, 0.5, 0], ["Ag", "1h", 0.5, 0.5, 0.5], ["Ag", "2s", 0.5, 0, 0.2409]], "relaxed_in": "r²SCAN", "starting_structure": "a calculated one from the Alexandria database"}, "values": {"mean_charges_e": {"Sc": 1.42, "Mg": null, "Ag": -1.96}, "charges_of_unlike_sites_e": {"Sc1": 1.28, "Sc2": 1.53, "Sc3": 1.43, "Ag1": -1.61, "Ag2": -2.13}, "mean_basin_volumes_Å3": {"Sc": 13.3, "Mg": 12.1, "Ag": 31.6}, "electrons_outside_the_atoms_per_formula_unit": null}, "ground_state": {"method": "r²SCAN", "program": "our DFT code", "energy_above_hull_meV_per_atom": 10, "magnetic_order": "none"}, "notes_on_the_results": {"notes": ["The density has maxima away from the nuclei, whose 0.57 electrons per formula unit belong to no atom.", "Some are so faint that a small change of the density could remove them. Mg has +0.78 e with them and about +0.21 without, so its charge is not settled.", "The basins leave out 3% of the cell, where the density is under 0.001 electrons per bohr³ or belongs to no atom."]}, "run_times": {"this_property": ["Our DFT code, r²SCAN single point with Bader charges (8 atoms, 560 k-points): 28 s on 4 vCPUs (AMD EPYC)."]}}